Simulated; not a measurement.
{"material": "amorphous Ta₇₄Al₁₆Zr₁₀ oxide", "nominal_atomic_percent": {"Al": 4.86, "O": 69.6, "Ta": 22.49, "Zr": 3.04}, "how_its_cells_were_made": "The learned potential PET-MAD-S 1.6 cooled 6 melts of about 102 atoms (starting temperature 4100 to 4500 K) at 91 to 99 K/ps, with its pressure corrected to DFT's, to 45% of their starting temperature, and then to 300 K in a few ps. VASP, in r²SCAN+rVV10 without spin, then relaxed each glass's atoms and volume at 0 K. Springs kept the hot anions from pairing. So fast a quench leaves more disorder than a real glass has, and the composition may really crystallise or unmix.", "cells": 6, "density": {"method": "The volume that VASP's r²SCAN+rVV10 gave after the learned potential's quench.", "known_error": "It was 4% from the measured density (root mean square) in 45 oxide glasses and dense films.", "g_per_cm3": 6.77}, "thermal_conductivity": {"method": "Calculated by the harmonic theory of Allen and Feldman, in r²SCAN+rVV10 without spin, by our plane-wave PAW DFT code. That relaxed each cell's atoms again at its volume, to 0.003 eV/Å, and found its force constants by perturbation theory, at 500 eV and Γ. They were interpolated to 4×4×4 wavevectors, with the long-ranged forces of the Born charges. A mode's diffusivity sums its couplings to the others by the heat flux, and we gave that sum's delta function a Gaussian's standard deviation of 1.1 meV, which is four spacings of the lower half of the modes. The modes have Bose–Einstein statistics, and the structure is frozen at every temperature. Anharmonicity, the long free paths of sound waves, any electrons' heat and a film's interfaces are left out.", "known_error": "It usually reads low, and it failed its check on films. For about 55 bulk oxide glasses at room temperature, it gave a median 0.8 of the measured value, and 0.65 to 1.1 for eight in ten. About a quarter of those were measured as diffusivities, which we multiplied by our own heat capacities. For 19 oxide and nitride films the median was 0.8 too, but that range was 0.5 to 1.6, and it predicted the changes between one laboratory's films no better than assuming none. In–Zn and In–Ga–Zn oxides read 0.45 to 0.75, and no oxide of Hf or Zr could be checked. Other temperatures are nearly unchecked, and the cold values can be much lower still, as Si₃N₄'s was at 100 K.", "numerical_tests": "In tests on three to fourteen oxide cells each, other k-points, a higher cutoff or HSE06 moved the value at 300 K by under 2%. Twice the atoms moved Al₂O₃'s by 2%, and SiO₂'s by −1 ± 8%. VASP's force constants, with our own sum, agreed within 3% in two cells.", "cautions": ["Some of these results are doubtful; see the notes after them."], "at_300_k_w_per_m_k": 0.695, "its_standard_error_over_the_cells": 0.01, "by_cell_at_300_k_w_per_m_k": {"1": 0.737, "2": 0.667, "3": 0.666, "4": 0.73, "5": 0.681, "6": 0.686}, "thermal_diffusivity_at_300_k_mm2_per_s": 0.317, "by_temperature_w_per_m_k": {"100 K": 0.357, "150 K": 0.484, "200 K": 0.576, "250 K": 0.644, "300 K": 0.695, "400 K": 0.763, "500 K": 0.803, "600 K": 0.828}, "notes_on_the_results": {"cautions": ["In cells 2 and 5, some interpolated modes away from Γ are imaginary, and are left out."]}}, "minimum_thermal_conductivity": {"method": "Cahill and Pohl's formula, for comparison, with the speeds of sound from Voigt's averages of VASP's r²SCAN+rVV10 elastic constants. For those a learned potential proposed how the ions follow a strain.", "known_error": "For about 75 oxides and nitrides, the value at 300 K was a median 1.0 times the measured one, and 0.7 to 1.6 for eight in ten. Such cells' Young's moduli average about a fifth under the measured ones, so the speeds are probably a tenth low.", "longitudinal_and_transverse_speeds_km_per_s": [4.1, 2.3], "at_300_k_w_per_m_k": 0.78, "at_high_temperature_w_per_m_k": 0.84}, "thermodynamics": {"method": "Our harmonic sums over the same r²SCAN+rVV10 modes of our DFT code, at constant volume.", "known_error": "They weren't checked against measurements. They leave out anharmonicity, expansion, the glass transition and the configurational entropy.", "heat_capacity_j_per_g_k": {"100 K": 0.136, "150 K": 0.202, "200 K": 0.254, "250 K": 0.294, "300 K": 0.324, "400 K": 0.364, "500 K": 0.389, "600 K": 0.404}, "vibrational_entropy_at_300_k_j_per_k_and_mole_of_atoms": 19.6, "zero_point_energy_mev_per_atom": 73.9}, "vibrations": {"method": "Our sums over the same harmonic r²SCAN+rVV10 modes and Allen–Feldman diffusivities of our DFT code, with the cells pooled. A participation ratio is 1 where all atoms share a mode's energy equally.", "known_error": "They weren't checked against measurements. In four cells of various glasses, VASP's wavenumbers agreed within about 5 cm⁻¹ (root mean square). So small a cell describes the lowest band poorly, and overstates a localised mode's participation ratio.", "columns": ["per cent of the modes", "their mean diffusivity in mm²/s", "per cent of the conductivity at 300 K", "their mean participation ratio at Γ", "per cent of the infrared intensity at Γ, by the Born charges of every cell"], "by_wavenumber_per_cm": {"0 to 100": [10.5, 0.521, 23.4, 0.24, 0.8], "100 to 200": [16.4, 0.345, 23.6, 0.35, 3.8], "200 to 300": [16.2, 0.316, 19.7, 0.4, 11.1], "300 to 400": [13.9, 0.275, 13.3, 0.37, 13.2], "400 to 500": [11.6, 0.202, 7.1, 0.27, 12.2], "500 to 600": [8.5, 0.181, 3.9, 0.19, 16.2], "600 to 700": [7.9, 0.226, 3.7, 0.19, 21.8], "700 to 800": [5.3, 0.269, 2.3, 0.2, 11.6], "800 to 900": [4.4, 0.359, 2.0, 0.22, 6.0], "900 to 1000": [4.4, 0.21, 0.9, 0.14, 3.1], "1000 to 1100": [0.8, 0.067, 0.0, 0.08, 0.3]}}, "dielectric_response": {"method": "Perturbation theory in r²SCAN+rVV10 by our DFT code, on a shifted 2×2×2 mesh, with the ions' part from the harmonic modes at Γ. One soft mode can dominate that part in a cell, so these are medians over every cell.", "known_error": "These weren't themselves checked against measurements. In 356 oxide cells both constants were a median 2% above those of a method in VASP, whose static constant erred by about 25% against measured oxides. That one was 1.6 to 1.8 times too high for five of nine films with much La or Zr, and only 0.4 to 0.6 of the four highest measured constants, those of Nb₂O₅, SrTa₂O₆, LaLuO₃ and a bismuth borate.", "electronic_dielectric_constant": 4.1, "static_dielectric_constant": 19.0, "mean_born_charges_e": {"Al": 3.31, "O": -2.39, "Ta": 5.97, "Zr": 5.31}}, "run_times": ["r²SCAN+rVV10 relaxation, perturbation theory with a field and Allen–Feldman sums in our DFT code, 6 runs (102 atoms): 418 to 621 s each on 16 vCPUs (AMD EPYC)."]}